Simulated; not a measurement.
{"series": "Exchange of hydroxide, oxide or water for C₂H₂O₄, to give Sn(IV) with n × oxalate, at a net charge of 0", "what_changes": "the number of ligands, n", "about": "These values are gathered from the members' own records, and the series may have further members that aren't given here. A pair of members is compared in the methods that have both. The methods disagree on it if two put it in opposite orders, each by more than any stated margin, and it's otherwise too close to tell if one is within that margin. Signs are counted likewise. A percentage is null where the mean size is within the margin. Agreement between methods doesn't show that they're right.", "quantities": [{"quantity": "log₁₀ K of exchange, with 12 outer waters", "methods_and_checks": ["Single points in def2-TZVPD and SMD water, with any CCSD(T) in a local approximation (DLPNO) and near its basis limit, on B3LYP-D4's structures and vibrations of the lowest forms that a learned potential proposed, at 25 °C. Any CCSD(T) has ωB97M-V's outer waters. All methods share their arrangements, which scatter by about 6 kJ/mol a solute, so small differences between members may be chance. We found too few measured constants of this sort to check it. As a rough guide, this is the check of our binding constants. Against 553 binding constants that were measured, or follow from measured constants, ωB97M-V's values with 12 outer waters were 2.5 powers of ten off on average (50% of their mean size), with a mean error of +1.8."], "members": [{"member": "n = 1", "note": "[Sn(OH)₄(H₂O)₂] + C₂H₂O₄ ⇌ [Sn(C₂O₄)(OH)₂(H₂O)₂] + 2 H₂O.", "ωB97M-V": 7.7, "PBE0-D3(BJ)": 8.2, "r²SCAN-D4": 6.0, "CCSD(T)": 8.7}, {"member": "n = 2", "note": "[Sn(C₂O₄)(OH)₂(H₂O)₂] + C₂H₂O₄ ⇌ [Sn(C₂O₄)₂(H₂O)₂] + 2 H₂O.", "ωB97M-V": 4.0, "PBE0-D3(BJ)": 5.3, "r²SCAN-D4": 3.6, "CCSD(T)": 5.1}], "agreement": {"margin": 0.5, "all methods": {"on_each_member's_sign": {"agree": 2, "disagree": 0}, "on_each_pair's_order": {"agree": 1, "disagree": 0}}, "PBE0-D3(BJ) against ωB97M-V": {"on_each_member's_sign": {"agree": 2, "disagree": 0}, "on_each_pair's_order": {"agree": 1, "disagree": 0}, "mean_difference": 0.9, "mean_absolute_difference_as_percent_of_the_mean_size": 15.4, "mean_absolute_difference_in_changes_between_members_as_percent_of_their_mean_size": 21.6}, "r²SCAN-D4 against ωB97M-V": {"on_each_member's_sign": {"agree": 2, "disagree": 0}, "on_each_pair's_order": {"agree": 1, "disagree": 0}, "mean_difference": -1.05, "mean_absolute_difference_as_percent_of_the_mean_size": 17.9, "mean_absolute_difference_in_changes_between_members_as_percent_of_their_mean_size": 35.1}, "CCSD(T) against ωB97M-V": {"on_each_member's_sign": {"agree": 2, "disagree": 0}, "on_each_pair's_order": {"agree": 1, "disagree": 0}, "mean_difference": 1.05, "mean_absolute_difference_as_percent_of_the_mean_size": 17.9, "mean_absolute_difference_in_changes_between_members_as_percent_of_their_mean_size": 2.7}}}, {"quantity": "log₁₀ K of exchange, with no outer waters", "methods_and_checks": ["Single points in def2-TZVPD and SMD water, with any CCSD(T) in a local approximation (DLPNO) and near its basis limit, on B3LYP-D4's structures and vibrations of the lowest forms that a learned potential proposed, at 25 °C. Each species' form was chosen by ωB97M-V, allowing for outer waters, and so needn't be its lowest without them, or in another method. We found too few measured constants of this sort to check it. As a rough guide, this is the check of our binding constants. Against 553 binding constants that were measured, or follow from measured constants, ωB97M-V's values with no outer waters were 9.3 powers of ten off on average (185% of their mean size), with a mean error of +9.3."], "members": [{"member": "n = 1", "note": "[Sn(OH)₄(H₂O)₂] + C₂H₂O₄ ⇌ [Sn(C₂O₄)(OH)₂(H₂O)₂] + 2 H₂O.", "ωB97M-V": 10.6, "PBE0-D3(BJ)": 11.0, "r²SCAN-D4": 10.4, "LC-ωPBE-D3(BJ)": 11.6, "CCSD(T)": 11.6}, {"member": "n = 2", "note": "[Sn(C₂O₄)(OH)₂(H₂O)₂] + C₂H₂O₄ ⇌ [Sn(C₂O₄)₂(H₂O)₂] + 2 H₂O.", "ωB97M-V": 2.0, "PBE0-D3(BJ)": 2.3, "r²SCAN-D4": 1.7, "LC-ωPBE-D3(BJ)": 2.9, "CCSD(T)": 3.1}], "agreement": {"margin": 0.5, "all methods": {"on_each_member's_sign": {"agree": 2, "disagree": 0}, "on_each_pair's_order": {"agree": 1, "disagree": 0}}, "PBE0-D3(BJ) against ωB97M-V": {"on_each_member's_sign": {"agree": 2, "disagree": 0}, "on_each_pair's_order": {"agree": 1, "disagree": 0}, "mean_difference": 0.35, "mean_absolute_difference_as_percent_of_the_mean_size": 5.6, "mean_absolute_difference_in_changes_between_members_as_percent_of_their_mean_size": 1.2}, "r²SCAN-D4 against ωB97M-V": {"on_each_member's_sign": {"agree": 2, "disagree": 0}, "on_each_pair's_order": {"agree": 1, "disagree": 0}, "mean_difference": -0.25, "mean_absolute_difference_as_percent_of_the_mean_size": 4.0, "mean_absolute_difference_in_changes_between_members_as_percent_of_their_mean_size": 1.2}, "LC-ωPBE-D3(BJ) against ωB97M-V": {"on_each_member's_sign": {"agree": 2, "disagree": 0}, "on_each_pair's_order": {"agree": 1, "disagree": 0}, "mean_difference": 0.95, "mean_absolute_difference_as_percent_of_the_mean_size": 15.1, "mean_absolute_difference_in_changes_between_members_as_percent_of_their_mean_size": 1.2}, "CCSD(T) against ωB97M-V": {"on_each_member's_sign": {"agree": 2, "disagree": 0}, "on_each_pair's_order": {"agree": 1, "disagree": 0}, "mean_difference": 1.05, "mean_absolute_difference_as_percent_of_the_mean_size": 16.7, "mean_absolute_difference_in_changes_between_members_as_percent_of_their_mean_size": 1.2}}}, {"quantity": "the product's shortest bond from the centre to that ligand, in Å", "methods_and_checks": ["B3LYP-D4 in C-PCM water, with no outer waters. Each species' form was chosen by ωB97M-V, allowing for outer waters, and so needn't be its lowest without them, or in another method."], "members": [{"member": "n = 1", "note": "In [Sn(C₂O₄)(OH)₂(H₂O)₂].", "B3LYP-D4": 2.104}, {"member": "n = 2", "note": "In [Sn(C₂O₄)₂(H₂O)₂].", "B3LYP-D4": 2.055}]}]}